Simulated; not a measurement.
{"formula": "RbMgScO3", "space_group": "Cmcm", "property": "relaxed structure and formation energy", "method": {"name": "r²SCAN", "program": "dft", "known_error": "On oxides and halides in our tests, it missed measured formation enthalpies by 0.07 eV per atom and volumes by 1% on average. Its competing phases and elements may have used any of our builds. Put on one zero, their energies agreed within 0.13 meV per atom in nine of ten, but about one magnetic run in fifty ended in another state."}, "notes": ["A learned potential took the relaxation's first steps, and DFT finished it. No distortion of lower symmetry was looked for, except any that an order of spins or orbitals brings, so the crystal may be unstable against one.", "The hull is built from a list of measured and predicted phases of these elements, in the same method. Most of those were relaxed by a learned potential and then loosely by DFT, which in a few left the potential's cell as it was.", "In our tests the cohesive energies of 22 transition metals missed by 0.4 eV per atom on average, and a compound carries its elements' errors in proportion.", "A label such as O1 counts that element's sites, in the structure's order.", "The formation energy is relative to bcc Rb, hcp Mg, hcp Sc (ferromagnetic in r²SCAN, unlike the real metal; the moments lower that metal by about 40 meV per Sc atom) and O₂ molecules.", "Our list of phases has no other structure of this formula, so none was compared.", "The gap in r²SCAN is typically 20 to 30% too narrow, by our tests."], "structure": {"cell": {"a": 5.64, "b": 10.573, "c": 5.658}, "sites": [["Rb", "4c", 0, 0.2458, 0.25], ["Mg", "4c", 0, 0.9354, 0.25], ["Sc", "4c", 0, 0.5659, 0.25], ["O", "4c", 0, 0.748, 0.25], ["O", "8e", 0.2507, 0, 0]], "relaxed_in": "r²SCAN", "before_relaxation": {"source": "a calculated one from the Alexandria database", "space_group": "Cmcm", "cell": {"a": 5.693, "b": 10.718, "c": 5.709}, "sites": [["Rb", "4c", 0, 0.2456, 0.25], ["Mg", "4c", 0, 0.9346, 0.25], ["Sc", "4c", 0, 0.5659, 0.25], ["O", "4c", 0, 0.747, 0.25], ["O", "8e", 0.2511, 0, 0]]}}, "values": {"formation_energy_eV_per_atom": -2.914, "energy_above_hull_meV_per_atom": 33, "cohesive_energy_eV_per_atom": 5.42, "band_gap_eV": 4.84, "gap_is_direct": false, "least_direct_gap_eV": 4.86, "density_g_per_cm3": 3.99, "volume_Å3_per_atom": 14.06, "magnetic_order": "none", "dimensions_of_bonding": 3, "is_polar": false, "nearest_neighbours_Å": {"Sc–O": 1.93, "Mg–O": 1.98, "Rb–O": 2.82}, "neighbours": {"Rb": "12 O (4 at 2.82 to 2.83 and 8 at 3.28 to 3.35 Å) and 1 Mg at 3.28 Å [distorted RbO₁₂ cuboctahedron]", "Mg": "5 O (1 at 1.98 and 4 at 2.11 Å) [MgO₅ square pyramid]", "Sc": "5 O (1 at 1.93 and 4 at 2.11 Å) [ScO₅ square pyramid]", "O1": "1 Sc at 1.93 Å, 1 Mg at 1.98 Å and 4 Rb (2 at 2.82 and 2 at 2.83 Å)", "O2": "2 Sc at 2.11 Å, 2 Mg at 2.11 Å and 4 Rb (2 at 3.28 and 2 at 3.35 Å)"}, "shortest_distances_of_other_pairs_Å": {"Mg–Sc": 3.14, "Mg–Mg": 3.14, "Sc–Sc": 3.15, "Rb–Sc": 3.38, "Rb–Rb": 4.0}, "lowest_mixture_of_other_formulas": [{"formula": "RbScO2", "space_group": "P6_3/mmc", "share_of_atoms": 0.667, "formation_energy_eV_per_atom": -2.935, "structure_is_from": "the Materials Project"}, {"formula": "MgO", "space_group": "Fm-3m", "share_of_atoms": 0.333, "formation_energy_eV_per_atom": -2.973, "structure_is_from": "the Materials Project"}], "energy_above_that_mixture_meV_per_atom": 33}, "notes_on_the_results": {"notes": ["Through its 5 O, Mg shares edges with 2 Mg and 2 Sc, and corners with 5 Sc. Through its 5 O, Sc shares edges with 2 Mg and 2 Sc, and corners with 5 Mg. That count leaves out Rb.", "No moments survive from a start with parallel spins.", "The band gap is indirect, from the zone-boundary point k = (0, 1, 0) to Γ. The least direct gap lies at Γ. Here k is in the reciprocal axes of the conventional cell."]}, "run_times": {"relaxation_and_ground_state": ["The learned potential PET-MAD, first guess at the structure, which DFT may not use (12 atoms): 13 s on 4 vCPUs (AMD EPYC).", "r²SCAN single point, 2 runs (12 atoms): 8 s (240 k-points) and 13 s (72 k-points, spin-polarised) on 4 vCPUs (Intel Xeon).", "r²SCAN relaxation (12 atoms, 72 k-points, 5 steps): 12 s on 4 vCPUs (Intel Xeon).", "r²SCAN single point with band energies, 2 runs (12 atoms, 72 k-points): 13 s (bands at 22 k-points) and 21 s (bands at 82 k-points) on 4 vCPUs (Intel Xeon).", "Together these used 5.3 vCPU-minutes."]}}